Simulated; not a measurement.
{"formula": "SrCuMn2Se4", "space_group": "Cmcm", "property": "a calculation that gave no result", "of": {"calculation": "magnetocrystalline anisotropy", "settings": {"functional": "r2SCAN", "self-consistent": false}}, "method": {"name": "magnetocrystalline anisotropy, for the crystal as relaxed in r²SCAN", "program": "dft"}, "notes": ["The remaining notes are on the crystal's structure and ground state.", "Without a U, r²SCAN can turn an insulating sulfide or selenide with moments into a metal, as r²SCAN did GaV₄S₈ in our tests, though most such metals had no gap in HSE06 either.", "r²SCAN can give a metal moments that are too large, or that the real one lacks, and can choose the wrong order."], "structure": {"cell": {"a": 3.956, "b": 12.991, "c": 13.566}, "sites": [["Sr", "4c", 0, 0.1239, 0.25], ["Cu", "4c", 0, 0.846, 0.25], ["Mn", "8f", 0, 0.3703, 0.0624], ["Se", "4a", 0, 0, 0], ["Se", "4c", 0, 0.4457, 0.25], ["Se", "8f", 0, 0.2647, 0.6068]], "relaxed_in": "r²SCAN", "starting_structure": "a calculated one from the Alexandria database"}, "ground_state": {"method": "r²SCAN", "program": "dft", "energy_above_hull_meV_per_atom": 82, "magnetic_order": "ferromagnetic"}, "notes_on_the_results": {"notes": ["The anisotropy is not settled, since spin–orbit coupling cants the spins or mixes the levels too strongly for second variation to hold. Second variation gives K = 0.053 MJ/m³, which isn't given as a value. Spin–orbit coupling is added to the collinear state by second variation. In r²SCAN the spin moments within atomic spheres are Cu −0.07, Mn 4.31, Se1 −0.04 μB. The net spin moment gives μ₀M = 0.60 T. The finest k-mesh has 1,440 points, with 190 empty bands and a smearing of 0.1 eV."]}, "run_times": {"this_calculation": ["r²SCAN single point with force-theorem magnetic anisotropy, 2 runs (16 atoms, 180 k-points, spin-polarised): 2.5 min and 5.1 min (1,440-point k-mesh for the non-self-consistent bands) on 16 vCPUs.", "pymatgen, Ewald sums of magnetic dipoles: 1 s on 4 vCPUs (Intel Xeon).", "Together these used 2.0 vCPU-hours."]}}